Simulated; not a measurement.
{"formula": "Cs3HoSc2Te6", "space_group": "C2/m", "property": "refractive index and optical absorption", "method": {"name": "r²SCAN+rVV10 by independent particles, moved to HSE06's gap, without excitons, local fields, phonons or spin–orbit coupling", "program": "our DFT code", "known_error": "We have no test with 4f electrons held in the core, and in our tests on 54 other crystals with direct gaps over 1.2 eV, it missed the refractive index measured below the gap by 3% on average."}, "notes": ["If p, d or f levels of Te form a band edge, spin–orbit coupling mixes them, which can brighten a weak or forbidden transition, though not one that parity forbids, and can shrink the spread between polarisations. The 4f electrons of Ho are held in the core, so every transition from or to them is missing, and the real crystal can absorb light below these onsets.", "The onsets share the error of HSE06's gap. In our tests on six semiconductors with 4f electrons in the core, HSE06's gap was narrower than the measured one, mostly an edge of absorption, by 0.35 eV on average and by up to 0.6.", "The remaining notes are on the crystal's structure and ground state.", "Ho is calculated as trivalent, with its 4f electrons held in the core, so their moment and levels are left out. Its PAW file is pslibrary's, regenerated with an added f projector that was set by agreement with VASP.", "The gap in r²SCAN+rVV10 is typically 20 to 30% too narrow, by our tests.", "With spin–orbit coupling a gap in r²SCAN+rVV10 is usually too narrow, so it needn't be nearer the real one than the gap without.", "The ground state's values with spin–orbit coupling are our DFT code's without it, plus the changes that VASP finds in r²SCAN, since our DFT code can't add it with our PAW files that hold 4f electrons in the core."], "caution": "Some of these results are doubtful; see the notes after them.", "structure": {"cell": {"a": 7.569, "b": 13.108, "c": 9.164, "beta": 105.99}, "sites": [["Cs", "2a", 0, 0, 0], ["Cs", "4g", 0, 0.3372, 0], ["Ho", "2d", 0, 0.5, 0.5], ["Sc", "4h", 0, 0.1671, 0.5], ["Te", "4i", 0.2179, 0, 0.6836], ["Te", "8j", 0.2334, 0.3284, 0.6854]], "relaxed_in": "r²SCAN+rVV10", "starting_structure": "a calculated one from the Alexandria database"}, "values": {"refractive_index_at_long_wavelengths": 2.57, "electronic_permittivity": 6.62, "refractive_index_at_589_nm": 3.0, "refractive_index_at_589_nm_by_polarisation": {"perpendicular to the ab plane": 2.74, "along b": 3.12, "along a": 3.12}, "birefringence_at_long_wavelengths": 0.153, "birefringence_at_589_nm": 0.376, "abbe_number": null, "onset_of_direct_absorption_at_1_per_μm_eV": 2.36, "onset_above_band_gap_eV": 0.71, "onset_of_direct_absorption_at_10_per_μm_eV": 2.48, "direct_absorption_at_589_nm_per_μm": 0, "efficiency_of_an_ideal_solar_cell_0.5_μm_thick_by_direct_absorption_percent": 10.0}, "ground_state": {"method": "r²SCAN+rVV10", "program": "our DFT code", "energy_above_hull_meV_per_atom": 6, "magnetic_order_without_4f_moments": "none"}, "notes_on_the_results": {"notes": ["Every transition is moved up by 0.52 eV, which makes the least direct gap 2.29 eV, as in HSE06. The band gap in HSE06 is 1.65 eV, and without phonons nothing is absorbed between the two.", "The transition across r²SCAN+rVV10's least direct gap, at Γ, is weak: its Kane energy 2|p|²/m is 0.33 eV, as a mean over polarisations. That is summed over the 2 transitions within about 0.03 eV of the lowest. The first transition at that point whose mean Kane energy is 1 eV or more lies 0.09 eV higher.", "Some polarisation reaches 1 per μm at 2.35 eV, and at 2.60 eV all of them do, a spread of 0.25 eV. The first polarisation lies along a and the last perpendicular to the ab plane, 89° apart.", "Up to 9 eV, the mean ε₂, smoothed by 0.1 eV, has peaks of 8.0 at 3.0 eV, 7.4 at 4.5 eV and 7.9 at 6.5 eV.", "The mean index rises by 0.6104 from 656 to 486 nm, for an Abbe number of 3.3, which doesn't count, since the crystal absorbs at or near those wavelengths.", "Sunlight (AM1.5G) offers 24.2 mA/cm² above the band gap of 1.65 eV, of which a film 500 nm thick on a mirror, with no reflection at its front, absorbs 8.3 by direct transitions. With only the radiative loss of a perfect absorber with that gap, a film's efficiency would be 10.0%. With so indirect a gap a real film also absorbs with a phonon's help, as silicon does, and could be far more efficient.", "Spin–orbit coupling, which is left out, narrows the least direct gap by an estimated 0.29 eV, and may move the onsets by as much. The absorption at 589 nm could then be much stronger.", "The remaining notes are on the crystal's structure and ground state.", "The ground state's band edges weren't searched for again with spin–orbit coupling, so its gap with that may be too wide."]}, "run_times": {"this_property": ["Our DFT code, HSE06 single point with band energies (12 atoms, 36 k-points, bands at 6 k-points): 5.3 min on 32 vCPUs (Intel Xeon).", "Our DFT code, r²SCAN+rVV10 single point with independent-particle optics (12 atoms, 45 k-points, 168 bands, k·p interpolation between the k-points): 3.8 min on 4 vCPUs (Intel Xeon).", "Our DFT code, r²SCAN+rVV10 single point with independent-particle optics (12 atoms, 45 k-points, 1 k-point for the optics, 41 empty bands): 84 s on 4 vCPUs (Intel Xeon).", "Together these used 3.2 vCPU-hours."]}}